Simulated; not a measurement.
{"series": "Ions by the loss of Cl from SiCl₃₋ₙIₙ, in the gas", "what_changes": "the number of Cl ligands that I replaces, n", "about": "These values are gathered from the members' own records, and the series may have further members that aren't given here. A pair of members is compared in the methods that have both. The methods disagree on it if two put it in opposite orders, each by more than any stated margin, and it's otherwise too close to tell if one is within that margin. Signs are counted likewise. A percentage is null where the mean size is within the margin. Agreement between methods doesn't show that they're right.", "quantities": [{"quantity": "the threshold at 0 K of dissociative attachment, with the electron on what is lost, in eV", "methods_and_checks": ["A threshold is the least energy that an electron has to bring for the parts at rest, with no barrier or resonance calculated, and a negative one means that the step gives out energy. Single points in PySCF, in a triple-zeta basis with diffuse functions (quadruple zeta for CCSD(T)), on ωB97X-D3(BJ) structures, with a shared spin–orbit shift and, unless the value is vertical, zero-point energy. A member may never have been made. Each ion has the lowest form that any start reached. Other isomers weren't searched for, and may lie lower. Thresholds of attachment aren't checked against measurements."], "members": [{"member": "e⁻ + SiCl3 → SiCl2 + Cl⁻", "ωB97M-V": -0.88, "PBE0-D3(BJ)": -0.53, "r²SCAN-D4": -0.43, "B2GP-PLYP-D3(BJ)": -0.67, "CCSD(T)": -0.75}, {"member": "e⁻ + SiCl2I → SiClI + Cl⁻", "ωB97M-V": -0.78, "PBE0-D3(BJ)": -0.47, "r²SCAN-D4": -0.4, "B2GP-PLYP-D3(BJ)": -0.6, "CCSD(T)": -0.68}, {"member": "e⁻ + SiClI2 → SiI2 + Cl⁻", "ωB97M-V": -0.71, "PBE0-D3(BJ)": -0.43, "r²SCAN-D4": -0.38, "B2GP-PLYP-D3(BJ)": -0.56, "CCSD(T)": -0.64}], "agreement": {"margin": 0.05, "all methods": {"on_each_member's_sign": {"agree": 3, "disagree": 0}, "on_each_pair's_order": {"agree": 0, "disagree": 0, "too_close_to_tell": 3}}, "PBE0-D3(BJ) against ωB97M-V": {"on_each_member's_sign": {"agree": 3, "disagree": 0}, "on_each_pair's_order": {"agree": 2, "disagree": 0, "too_close_to_tell": 1}, "mean_difference": 0.313, "mean_absolute_difference_as_percent_of_the_mean_size": 39.7, "mean_absolute_difference_in_changes_between_members_as_percent_of_their_mean_size": 41.2}, "r²SCAN-D4 against ωB97M-V": {"on_each_member's_sign": {"agree": 3, "disagree": 0}, "on_each_pair's_order": {"agree": 0, "disagree": 0, "too_close_to_tell": 3}, "mean_difference": 0.387, "mean_absolute_difference_as_percent_of_the_mean_size": 48.9, "mean_absolute_difference_in_changes_between_members_as_percent_of_their_mean_size": 70.6}, "B2GP-PLYP-D3(BJ) against ωB97M-V": {"on_each_member's_sign": {"agree": 3, "disagree": 0}, "on_each_pair's_order": {"agree": 2, "disagree": 0, "too_close_to_tell": 1}, "mean_difference": 0.18, "mean_absolute_difference_as_percent_of_the_mean_size": 22.8, "mean_absolute_difference_in_changes_between_members_as_percent_of_their_mean_size": 35.3}, "CCSD(T) against ωB97M-V": {"on_each_member's_sign": {"agree": 3, "disagree": 0}, "on_each_pair's_order": {"agree": 2, "disagree": 0, "too_close_to_tell": 1}, "mean_difference": 0.1, "mean_absolute_difference_as_percent_of_the_mean_size": 12.7, "mean_absolute_difference_in_changes_between_members_as_percent_of_their_mean_size": 35.3}}}, {"quantity": "the threshold at 0 K of dissociative ionisation, in eV", "methods_and_checks": ["A threshold is the least energy that an electron has to bring for the parts at rest, with no barrier or resonance calculated, and a negative one means that the step gives out energy. Single points in PySCF, in a triple-zeta basis with diffuse functions (quadruple zeta for CCSD(T)), on ωB97X-D3(BJ) structures, with a shared spin–orbit shift and, unless the value is vertical, zero-point energy. A member may never have been made. Each ion has the lowest form that any start reached. Other isomers weren't searched for, and may lie lower. The check that follows covers only the members that are marked as within it. On 16 measured thresholds of dissociative ionisation (of halomethanes, three hydrides and three carbonyls), ωB97M-V is off by a mean of 0.25 eV (2.1%), which passes the limit of 3% that was set beforehand, as do its trends."], "members": [{"member": "e⁻ + SiCl3 → SiCl2⁺ + Cl + 2 e⁻", "ωB97M-V": 12.33, "PBE0-D3(BJ)": 12.45, "r²SCAN-D4": 12.47, "B2GP-PLYP-D3(BJ)": 12.33, "CCSD(T)": 12.4}, {"member": "e⁻ + SiCl2I → SiClI⁺ + Cl + 2 e⁻", "ωB97M-V": 11.93, "PBE0-D3(BJ)": 12.01, "r²SCAN-D4": 12.02, "B2GP-PLYP-D3(BJ)": 11.89, "CCSD(T)": 11.93}, {"member": "e⁻ + SiClI2 → SiI2⁺ + Cl + 2 e⁻", "ωB97M-V": 11.63, "PBE0-D3(BJ)": 11.66, "r²SCAN-D4": 11.66, "B2GP-PLYP-D3(BJ)": 11.54, "CCSD(T)": 11.56}], "agreement": {"margin": 0.05, "all methods": {"on_each_member's_sign": {"agree": 3, "disagree": 0}, "on_each_pair's_order": {"agree": 3, "disagree": 0}}, "PBE0-D3(BJ) against ωB97M-V": {"on_each_member's_sign": {"agree": 3, "disagree": 0}, "on_each_pair's_order": {"agree": 3, "disagree": 0}, "mean_difference": 0.0767, "mean_absolute_difference_as_percent_of_the_mean_size": 0.6, "mean_absolute_difference_in_changes_between_members_as_percent_of_their_mean_size": 12.9}, "r²SCAN-D4 against ωB97M-V": {"on_each_member's_sign": {"agree": 3, "disagree": 0}, "on_each_pair's_order": {"agree": 3, "disagree": 0}, "mean_difference": 0.0867, "mean_absolute_difference_as_percent_of_the_mean_size": 0.7, "mean_absolute_difference_in_changes_between_members_as_percent_of_their_mean_size": 15.7}, "B2GP-PLYP-D3(BJ) against ωB97M-V": {"on_each_member's_sign": {"agree": 3, "disagree": 0}, "on_each_pair's_order": {"agree": 3, "disagree": 0}, "mean_difference": -0.0433, "mean_absolute_difference_as_percent_of_the_mean_size": 0.4, "mean_absolute_difference_in_changes_between_members_as_percent_of_their_mean_size": 12.9}, "CCSD(T) against ωB97M-V": {"on_each_member's_sign": {"agree": 3, "disagree": 0}, "on_each_pair's_order": {"agree": 3, "disagree": 0}, "mean_difference": 0.0, "mean_absolute_difference_as_percent_of_the_mean_size": 0.4, "mean_absolute_difference_in_changes_between_members_as_percent_of_their_mean_size": 20.0}}}, {"quantity": "the threshold at 0 K of dissociative attachment, with the electron on what remains, in eV", "methods_and_checks": ["A threshold is the least energy that an electron has to bring for the parts at rest, with no barrier or resonance calculated, and a negative one means that the step gives out energy. Single points in PySCF, in a triple-zeta basis with diffuse functions (quadruple zeta for CCSD(T)), on ωB97X-D3(BJ) structures, with a shared spin–orbit shift and, unless the value is vertical, zero-point energy. A member may never have been made. Each ion has the lowest form that any start reached. Other isomers weren't searched for, and may lie lower. Thresholds of attachment aren't checked against measurements."], "members": [{"member": "e⁻ + SiCl3 → SiCl2⁻ + Cl", "ωB97M-V": 1.63, "PBE0-D3(BJ)": 1.69, "r²SCAN-D4": 1.79, "B2GP-PLYP-D3(BJ)": 1.67, "CCSD(T)": 1.61}, {"member": "e⁻ + SiCl2I → SiClI⁻ + Cl", "ωB97M-V": 1.38, "PBE0-D3(BJ)": 1.44, "r²SCAN-D4": 1.52, "B2GP-PLYP-D3(BJ)": 1.42, "CCSD(T)": 1.33}, {"member": "e⁻ + SiClI2 → SiI2⁻ + Cl", "ωB97M-V": 1.16, "PBE0-D3(BJ)": 1.22, "r²SCAN-D4": 1.29, "B2GP-PLYP-D3(BJ)": 1.21, "CCSD(T)": 1.1}], "agreement": {"margin": 0.05, "all methods": {"on_each_member's_sign": {"agree": 3, "disagree": 0}, "on_each_pair's_order": {"agree": 3, "disagree": 0}}, "PBE0-D3(BJ) against ωB97M-V": {"on_each_member's_sign": {"agree": 3, "disagree": 0}, "on_each_pair's_order": {"agree": 3, "disagree": 0}, "mean_difference": 0.06, "mean_absolute_difference_as_percent_of_the_mean_size": 4.3, "mean_absolute_difference_in_changes_between_members_as_percent_of_their_mean_size": 0.0}, "r²SCAN-D4 against ωB97M-V": {"on_each_member's_sign": {"agree": 3, "disagree": 0}, "on_each_pair's_order": {"agree": 3, "disagree": 0}, "mean_difference": 0.143, "mean_absolute_difference_as_percent_of_the_mean_size": 10.3, "mean_absolute_difference_in_changes_between_members_as_percent_of_their_mean_size": 6.4}, "B2GP-PLYP-D3(BJ) against ωB97M-V": {"on_each_member's_sign": {"agree": 3, "disagree": 0}, "on_each_pair's_order": {"agree": 3, "disagree": 0}, "mean_difference": 0.0433, "mean_absolute_difference_as_percent_of_the_mean_size": 3.1, "mean_absolute_difference_in_changes_between_members_as_percent_of_their_mean_size": 2.1}, "CCSD(T) against ωB97M-V": {"on_each_member's_sign": {"agree": 3, "disagree": 0}, "on_each_pair's_order": {"agree": 3, "disagree": 0}, "mean_difference": -0.0433, "mean_absolute_difference_as_percent_of_the_mean_size": 3.1, "mean_absolute_difference_in_changes_between_members_as_percent_of_their_mean_size": 8.5}}}]}